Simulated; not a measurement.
{"formula": "RbH2PO3", "space_group": "P2_1/c", "property": "point defect", "of": {"defect": "Sr on Rb's site", "site": ["Rb", "4e", 0.0531, 0.0192, 0.2305]}, "method": {"name": "DD-RSH-CAM supercell at one k-point, with the atoms held where r²SCAN left them after a search in PBEsol, and corrected for its size", "program": "VASP 6.6.1, with our DFT code for the band gap and the permittivities, and pydefect 0.10.1 for the correction", "known_error": "Seventeen donors' levels were 0.19 eV from measured ones on average, but the six deeper than 0.1 eV were 0.4 off and the worst 1.7."}, "notes": ["VASP then ran DD-RSH-CAM on four of the defect's structures and on the perfect cell, with the atoms held. Those are the states that were stable in r²SCAN or might become so, and the hybrid hasn't tested any other charge. The valence-band top is the perfect cell's highest level, moved by r²SCAN's step from its k-point to the true top, and the gap of 11.2 eV is DD-RSH-CAM's by our DFT code. DD-RSH-CAM's share of exact exchange falls from 100% at short range to 44% at long range, which is the inverse of the crystal's electronic permittivity, and is half way between at 0.4 Å.", "This Sr has its usual valence at a charge of +1, so at −1 the last electrons may be trapped on the host's atoms beside it. Only the nearest neighbours are listed, so longer bonds may be left out.", "In our tests on nine oxides of Zn, Cd or main-group metals, DD-RSH-CAM's gap was always wider than the measured one, by 0.7 eV on average. So this gap may be too wide, and levels may lie nearer one edge or both than is given.", "The remaining notes are on the crystal's structure and ground state.", "The gap in r²SCAN is typically 20 to 30% too narrow, by our tests."], "caution": "Some of these results are doubtful; see the notes after them.", "values": {"host_band_gap_eV": 11.2, "stable_charges": [1, -1], "transition_levels": [{"charges": "+1/-1", "above_valence_band_eV": 8.27, "below_conduction_band_eV": 2.93}]}, "structure": {"cell": {"a": 7.547, "b": 8.695, "c": 12.535, "beta": 102.59}, "sites": [["Rb", "4e", 0.0531, 0.0192, 0.2305], ["Rb", "4e", 0.3992, 0.2408, 0.4875], ["H", "4e", 0.1945, 0.5906, 0.0187], ["H", "4e", 0.2676, 0.5916, 0.5487], ["H", "4e", 0.2357, 0.1505, 0.6931], ["H", "4e", 0.3704, 0.6384, 0.2444], ["P", "4e", 0.0719, 0.715, 0.0027], ["P", "4e", 0.4738, 0.5022, 0.2529], ["O", "4e", -0.0008, 0.7368, 0.1036], ["O", "4e", 0.062, 0.1891, 0.604], ["O", "4e", 0.1943, 0.6436, 0.4815], ["O", "4e", 0.3297, 0.1291, 0.7612], ["O", "4e", 0.395, 0.0052, 0.1374], ["O", "4e", 0.4497, 0.5149, 0.847]], "relaxed_in": "r²SCAN", "starting_structure": "a measured one from the Crystallography Open Database"}, "ground_state": {"method": "r²SCAN", "program": "our DFT code", "energy_above_hull_meV_per_atom": 4, "magnetic_order": "none"}, "notes_on_the_results": {"notes": ["Charges from +1 to −1 were calculated, in a supercell of 112 atoms whose images lie 11.5 Å apart. There, at one mean-value k-point, away from Γ, VASP relaxed 13 defect structures with PBEsol, and then, with r²SCAN, the best at each charge that the defect held. A relaxation stops, often at its first step in the second functional, once it is predicted to gain under 4 meV more in the first or 8 meV in the second, and that gain is counted. One that runs out of steps may have up to 50 meV left. The size correction (after Kumagai and Oba) uses a static permittivity of 4.7 to 5.6 by axis. Of two sites it is on the one that is lowest at a charge of +1, by 0.09 eV in PBEsol. Its other charges were started only there, and on another site its levels may differ.", "As the Fermi level rises through the gap, the defect's charge goes from +1 to −1. (+1/−1) lies 8.27 eV above the valence-band top and 2.93 eV below the conduction-band bottom. It takes more than one electron at once (negative U), and there the charge 0 lies 1.01 eV higher.", "Counting from the valence-band top, the study from r²SCAN's energies, in HSE06's gap of 8.1 eV, has (+1/0) at 5.25 eV; (0/−1) unsettled at 6.62 eV. That puts (+1/0) 2.85 eV below HSE06's conduction-band bottom. That study's energy at a charge of 0 isn't plain r²SCAN's, whose self-interaction tends to spread a carrier. The trapped electron's energy is taken from its orbital, as calculated in the same structure without that carrier. Not all of that study's levels are settled.", "At a charge of +1, it has 8 O at 2.51 to 2.92 Å, 4 H at 2.72 to 3.61 Å and 1 P at 3.31 Å, where Rb had 8 O at 2.90 to 3.19 Å, 4 H at 2.96 to 3.44 Å and 1 P at 3.53 Å. At a charge of −1, it has 4 H at 2.26 to 3.31 Å, 7 O at 2.51 to 3.21 Å and 1 P at 3.37 Å, where Rb had 8 O at 2.90 to 3.19 Å, 4 H at 2.96 to 3.44 Å and 1 P at 3.53 Å (of which 1 H is now 3.70 Å away and 1 O is now 3.75 Å away), and lies 0.3 Å off the site, and one H atom has moved 2.4 Å towards the defect's site.", "At a charge of −1, DD-RSH-CAM leaves a force of 1.9 eV/Å, net of any in the perfect cell, on an atom, so that state might gain up to some tenths of an eV by relaxing. With self-interaction taken out, the study in r²SCAN traps an electron 2.85 eV from the conduction-band bottom, at a charge of 0. Methods can differ by half an eV or more on such a carrier, even on one structure."]}, "run_times": {"this_property": ["Our DFT code, r²SCAN DFPT permittivity and Born charges with their ground state (56 atoms, 12 k-points, further k-points of its own for the field's response): 80 s on 16 vCPUs (Intel Xeon).", "Our DFT code, RPA@r²SCAN dielectric matrix at one q-point with its ground state (56 atoms, 1 k-point, 3,349 empty bands, 100 eV screening cutoff): 6.5 min on 16 vCPUs (Intel Xeon).", "Our DFT code, DD-RSH-CAM single point (56 atoms, 12 k-points): 6.9 min on 32 vCPUs (Intel Xeon).", "Our DFT code, DD-RSH-CAM's screened stand-in single point with band energies (56 atoms, 12 k-points, bands at 2 k-points): 8.2 min on 32 vCPUs (Intel Xeon).", "Our DFT code, r²SCAN single point (56 atoms, 12 k-points): 10 s on 16 vCPUs (AMD EPYC).", "Our DFT code, HSE06 single point with band energies (56 atoms, 12 k-points, bands at 2 k-points): 3.8 min on 32 vCPUs (AMD EPYC).", "Our DFT code, r²SCAN single point with band energies (56 atoms, 24 k-points, bands at 4 k-points): 12 s on 16 vCPUs (AMD EPYC).", "Our DFT code, r²SCAN DFPT Γ-point phonons, permittivity and Born charges with their ground state (56 atoms, 12 k-points, further k-points of its own for the field's response): 2.8 min on 16 vCPUs (AMD EPYC).", "pydefect, finite-size charge corrections, 24 runs: 2 to 4 s each on 4 vCPUs (AMD EPYC), summing to 67 s.", "Its runs, timed or not, include those on the perfect crystal, and the semilocal search for the defect's structures."]}}